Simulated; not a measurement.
{"formula": "CaBi2SnO6", "space_group": "R3", "property": "piezoelectric response", "method": {"name": "r²SCAN, from the Berry phases and stresses of strained cells, the Born charges and the vibrations at Γ, at 0 K", "program": "dft", "known_error": "In our tests of r²SCAN on three crystals like wurtzite, d₃₃ was 2 to 20% from the measured one, and a soft crystal's coefficients, or those whose electrons' and atoms' parts largely cancel, can be much further off."}, "notes": ["The coefficients are the independent ones of one domain, in Voigt's notation, with x along a and y in the plane of a and b. e is for a held strain, and d for a free crystal. Both change sign in the inverted crystal.", "The values leave out spin–orbit coupling.", "The remaining notes are on the crystal's structure and ground state.", "With spin–orbit coupling a gap in r²SCAN is usually too narrow, so it needn't be nearer the real one than the gap without."], "structure": {"cell": {"a": 5.89, "c": 14.804}, "sites": [["Ca", "3a", 0, 0, 0], ["Bi", "3a", 0, 0, 0.2175], ["Bi", "3a", 0, 0, 0.717], ["Sn", "3a", 0, 0, 0.5082], ["O", "9b", 0.0111, 0.4187, 0.7793], ["O", "9b", 0.033, 0.7551, 0.6069]], "relaxed_in": "r²SCAN", "starting_structure": "a calculated one from the Alexandria database"}, "values": {"largest_longitudinal_e_C_per_m2": 4.57, "largest_longitudinal_d_pC_per_N": 194, "largest_shear_d_pC_per_N": 379, "size_of_hydrostatic_d_pC_per_N": 33.1, "largest_longitudinal_g_mV_m_per_N": 136, "largest_thickness_coupling_k2_percent": 40.6, "largest_shear_thickness_coupling_k2_percent": 63.8, "largest_clamped_film_e31f_C_per_m2": 6.72, "largest_harvesting_figure_GPa": 72.6, "e_C_per_m2": {"e11": -1.19, "e14": -1.23, "e15": -2.26, "e22": -2.14, "e31": -2.72, "e33": -2.17}, "d_pC_per_N": {"d11": -83.6, "d14": -138, "d15": -211, "d22": -129, "d31": -8.6, "d33": -16.0}, "elastic_constants_GPa": {"C11": 148, "C12": 104, "C13": 35.2, "C33": 97.9, "C44": 30.9, "C14": 6.3, "C15": -15.8}}, "ground_state": {"method": "r²SCAN", "program": "dft", "energy_above_hull_meV_per_atom": 39, "magnetic_order": "none"}, "notes_on_the_results": {"notes": ["The longitudinal e is largest in size along (x, y, z) = (−0.14, 0.85, 0.51), at −4.57 C/m². Of that, +0.03 comes from the electrons with the atoms held, and −4.60 from the atoms' shifts.", "A plate's most nearly longitudinal thickness vibration has a coupling k² of up to 40.6%, with the plate's normal along (x, y, z) = (−0.51, −0.51, 0.69). Along it, the static permittivity with the cell held is 32.1, and the stiffness against stretching is 95 GPa. A shear thickness vibration's k² is up to 63.8%, with the normal along (x, y, z) = (0.39, 0.91, 0.13). Its motion is along (x, y, z) = (−0.56, 0.05, 0.82), with an e of 3.18 C/m² in size and a stiffness at zero field of 16.2 GPa. The static permittivity along that normal is 39.9.", "In a film that its substrate holds in the plane, the transverse coefficient e₃₁,f, which is the charge on its faces for a stretch in the plane, is up to 6.72 C/m² in size, with the film's normal along (x, y, z) = (0.57, 0.82, 0.00). With that normal, e₃₁,f is −6.72 C/m² for a stretch along (x, y, z) = (0.75, −0.52, −0.41), against +0.46 for one across that. Of the −6.72, −0.08 comes from the electrons with the atoms held, and −6.64 from the atoms' shifts. The harvesting figure e₃₁,f²/ε is up to 72.6 GPa, with the normal along (x, y, z) = (0.71, 0.71, 0.03), where e₃₁,f is 6.64 C/m² in size and the film's relative permittivity is 68.7.", "In size, the largest longitudinal d is 194 pC/N, along (x, y, z) = (−0.18, 0.92, 0.34). The largest voltage coefficient g of a plate with electrodes on its faces, which is d over the free crystal's permittivity, both along its normal, is 136 mV m/N, along (x, y, z) = (−0.15, 0.76, 0.64). The largest shear coefficient of any cut is 379 pC/N in size, with the field along (x, y, z) = (0.35, 0.93, 0.12), and the shear in a plane that contains the field. The hydrostatic coefficient, which is the polarisation that an equal pressure on all sides gives, is 33.1 pC/N in size. For a field along the polar axis, in whichever sense gives the larger result, the least of the three principal strain coefficients is 8.6 pC/N, so the crystal swells in every direction.", "The remaining notes are on the crystal's structure and ground state.", "Without spin–orbit coupling, a wide gap in r²SCAN of an oxide of Bi is typically within about 10% of the measured edge of absorption."]}, "run_times": {"this_property": ["r²SCAN DFPT Γ-point phonons, permittivity and Born charges with their ground state (10 atoms, 4×4×4 k-mesh, further k-points of its own for the field's response): 18 s on 16 vCPUs (Intel Xeon).", "r²SCAN single point with Berry-phase polarisation, 5 runs (10 atoms, 5×5×5 k-mesh): 10 to 20 s each on 4 vCPUs (Intel Xeon), summing to 90 s.", "Together these used 11 vCPU-minutes."]}}